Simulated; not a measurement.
{"material": "In(101) on LaGaO₃(100) (orthorhombic perovskite structure)", "family": "metal films on oxides and halides", "design": {"metal": "In(101)", "substrate": "LaGaO3(100)"}, "interface": "In(101) on LaGaO₃(100) (orthorhombic perovskite structure)", "metal_structure": "body-centred tetragonal", "model": "A clean film on a clean face, at 0 K. It is strained to a common cell with at least six of its atoms to a layer, and never to a smaller one or a multiple of that, even where the two lattices match, so it usually meets the face at many different sites. The work of adhesion is the work to part them, or twice the metal's surface energy if that is less. The contact angle follows from it by the Young–Dupré equation.", "method": "r²SCAN+rVV10 with PAW at 450 eV, in the DFT code. The learned potential PET-MAD searched for the face's reconstruction and the film's placing, and DFT relaxed the lowest that it found, with the ceramic's lower half held and the film's outer layers rigid. There is no dipole correction. Each material's crystal and surface energy, and an insulator's band edges, were calculated once beforehand, and aren't among this design's timed runs.", "check_against_measurements": {"summary": "The work of adhesion was compared with published wetting, mostly read at second hand (Harding 1970, Ogino 1973, Li 1992, Gladkikh 2015, and others). Nearly all is of liquid drops, whose works were divided by 0.78, the median ratio of the liquids' measured tensions to the calculated surface energies. On 46 pairs, changes were 0.73 J/m² off, against 0.84 for predicting none, but changes of substrate alone were no better than predicting none, and Fe, Co and Ni on silica came out about 1 J/m² too low. So the least change is supported only for a change of metal. A single contact angle, fitted to all pairs, does better, at 0.60. Pairs that reacted in the laboratory were left out, though some are allowed here, such as Ti on MgO. The angle was not scored, and the height and the barrier are unchecked. Three pairs that were found later, on Y₂O₃ and BaTiO₃, were missed by 0.4 to 0.6 J/m², and leave those figures nearly as they are. Only 16 of the listed crystals were compared, so the rest are unchecked, as are films of Sb, Bi and compounds.", "properties": {"work of adhesion": {"bar": "missed, with an error in a change of 0.73 J/m² where at most 0.45 was allowed, and 73% of signs right where 80% were needed", "least_change_taken_as_resolved": "0.8 J/m²"}}, "failed": {"a work of adhesion's change between two substrates": "an error in a change of 0.68 J/m², against a bar of 0.45 and 0.60 for predicting no change"}}, "known_limit": "The work to part is the strained film's, while the metal's surface energy is the unstrained one. The contact angle, the cap on the work of adhesion and any interface energy therefore mix the two, and may be biased where the strain changes the film's area by over 5%, as it does in this cell. The size of that bias wasn't calculated.", "work_of_adhesion_J_per_m2": 0.86, "work_to_part_J_per_m2": 0.86, "work_to_part_before_sides_relax_J_per_m2": 1.08, "work_to_part_by_PET_MAD_J_per_m2": 0.68, "given_back_as_sides_relax_J_per_m2": {"film": 0.05, "ceramic": 0.17}, "contact_angle_degrees": 48, "metal_surface_energy_J_per_m2": 0.52, "ceramic_surface_energy_mean_of_both_faces_J_per_m2": 1.59, "first_layer_above_highest_ceramic_atom_angstrom": 2.25, "first_layer_to_nearest_ceramic_atom": {"In–O": {"least_angstrom": 2.25, "mean_angstrom": 3.06, "film_atoms": 10, "film_atoms_near_the_least": 4, "near_means_within_angstrom": 0.35}, "In–La": {"least_angstrom": 3.58, "mean_angstrom": 3.76, "film_atoms": 10, "film_atoms_near_the_least": 8, "near_means_within_angstrom": 0.35}, "In–Ga": {"least_angstrom": 3.2, "mean_angstrom": 3.79, "film_atoms": 10, "film_atoms_near_the_least": 2, "near_means_within_angstrom": 0.35}}, "in_the_top_angstrom_of_a_cell_of_the_bare_face": "3 O and 1 La", "area_angstrom2": 85.4, "film_principal_strains": [-0.0391, -0.0641], "angle_as_laid_between_film_shortest_in_plane_bond_and_face_shortest_repeat_degrees": 90.0, "k_mesh": [5, 2, 1], "electron_barrier_with_HSE06_edges_eV": 1.83, "ceramic_HSE06_gap_on_its_mesh_eV": 5.53, "barrier_range_over_the_middle_atoms_eV": 0.41, "barrier_definition": "The bulk's HSE06 conduction edge, lined up on the electrostatic potential at the slab's middle atoms, less the slab's r²SCAN+rVV10 Fermi level. The range is the span of those atoms' line-ups. That span is between single sites of a thin, relaxed slab, and isn't the mean's error. In 173 test designs the innermost atoms alone moved the mean by at most about 0.25 eV.", "bulk_HSE06_and_r2SCAN_edges_seconds_on_16_CPUs": 175, "crystals": ["LaGaO₃ is indexed in Pnma, with a = 5.481 Å, b = 7.755 Å, c = 5.508 Å, as DFT relaxed it. It started from the Crystallography Open Database's entry 1526869, which PET-MAD relaxed first."], "structure_relaxed_by_PET_MAD": {"cell_angstrom": [[0.0, 5.508, 0.0], [-15.511, 0.0, 0.0], [0.0, 0.0, 32.546]], "elements": ["O", "O", "O", "O", "La", "La", "O", "O", "Ga", "Ga", "Ga", "Ga", "O", "O", "La", "La", "O", "O", "O", "O", "O", "O", "O", "O", "La", "La", "O", "O", "Ga", "Ga", "Ga", "Ga", "O", "O", "La", "La", "O", "O", "O", "O", "O", "O", "O", "O", "La", "La", "O", "O", "Ga", "Ga", "Ga", "Ga", "O", "O", "La", "La", "O", "O", "O", "O", "O", "O", "O", "O", "La", "La", "O", "O", "Ga", "Ga", "Ga", "Ga", "O", "O", "La", "La", "O", "O", "O", "O", "In", "In", "In", "In", "In", "In", "In", "In", "In", "In", "In", "In", "In", "In", "In", "In", "In", "In", "In", "In", "In", "In", "In", "In", "In", "In", "In", "In", "In", "In", "In", "In", "In", "In", "In", "In", "In", "In", "In", "In"], "positions_angstrom": [[-3.956, 1.738, 5.5], [-11.711, 1.738, 5.5], [-7.678, 1.739, 5.5], [-15.434, 1.739, 5.5], [-1.939, 2.637, 6.322], [-9.695, 2.637, 6.322], [-5.818, 5.125, 6.349], [-13.574, 5.125, 6.349], [-15.443, 0.156, 6.534], [-7.688, 0.156, 6.534], [-3.948, 0.156, 6.534], [-11.703, 0.156, 6.534], [-1.939, 0.157, 6.51], [-9.694, 0.157, 6.51], [-5.817, 2.717, 6.552], [-13.573, 2.717, 6.552], [-3.663, 3.988, 7.59], [-11.418, 3.988, 7.59], [-0.216, 3.988, 7.591], [-7.972, 3.988, 7.591], [-4.142, 1.181, 8.124], [-11.898, 1.181, 8.124], [-7.49, 1.181, 8.124], [-15.246, 1.181, 8.124], [-1.939, 5.438, 9.069], [-9.694, 5.438, 9.069], [-5.817, 3.125, 9.191], [-13.572, 3.125, 9.191], [-15.493, 2.772, 9.205], [-7.738, 2.772, 9.205], [-3.896, 2.772, 9.205], [-11.651, 2.772, 9.205], [-1.939, 2.422, 9.18], [-9.695, 2.422, 9.18], [-5.817, 0.006, 9.418], [-13.572, 0.006, 9.418], [-3.596, 4.251, 10.479], [-11.352, 4.251, 10.479], [-0.282, 4.251, 10.479], [-8.037, 4.251, 10.479], [-4.118, 1.526, 10.869], [-11.871, 1.518, 10.836], [-7.51, 1.528, 10.87], [-15.268, 1.518, 10.836], [-1.944, 2.751, 11.777], [-9.689, 2.753, 11.777], [-5.816, 5.136, 11.997], [-13.57, 5.162, 12.052], [-0.022, -0.017, 12.014], [-7.742, -0.03, 12.043], [-3.889, -0.032, 12.043], [-11.607, -0.016, 12.014], [-1.954, 0.326, 12.119], [-9.677, 0.328, 12.119], [-5.814, 2.672, 12.2], [-13.57, 2.672, 12.152], [-3.607, 3.877, 13.151], [-11.38, 3.918, 13.16], [-0.249, 3.917, 13.158], [-8.026, 3.881, 13.151], [-4.153, 1.105, 13.792], [-11.853, 1.144, 13.694], [-7.473, 1.105, 13.794], [-15.282, 1.144, 13.695], [-1.929, 5.449, 14.623], [-9.696, 5.45, 14.626], [-5.814, 3.027, 14.745], [-13.567, 2.923, 14.663], [-0.063, 2.806, 14.7], [-7.813, 2.812, 14.711], [-3.814, 2.808, 14.718], [-11.563, 2.806, 14.703], [-1.926, 2.314, 14.837], [-9.699, 2.316, 14.838], [-5.81, 5.394, 15.192], [-13.567, 5.34, 14.847], [-3.675, 4.338, 15.86], [-11.532, 4.34, 15.845], [-0.092, 4.341, 15.84], [-7.947, 4.341, 15.857], [-18.432, 4.154, 17.969], [-16.714, 6.9, 18.464], [-21.296, 4.162, 18.948], [-19.792, 6.944, 18.234], [-24.176, 4.146, 17.972], [-22.813, 6.934, 18.299], [-27.367, 4.142, 18.046], [-25.883, 6.9, 18.445], [-15.257, 4.143, 18.04], [-29.055, 6.929, 18.272], [-16.56, 4.521, 21.29], [-15.04, 7.262, 21.172], [-19.606, 4.568, 21.422], [-18.179, 7.313, 21.208], [-22.932, 4.558, 21.433], [-21.27, 7.273, 21.202], [-25.972, 4.524, 21.307], [-24.371, 7.306, 21.203], [-29.02, 4.499, 21.348], [-27.498, 7.263, 21.185], [-16.602, 4.655, 24.347], [-15.051, 7.409, 24.347], [-19.704, 4.655, 24.347], [-18.153, 7.409, 24.347], [-22.806, 4.655, 24.347], [-21.255, 7.409, 24.347], [-25.909, 4.655, 24.347], [-24.358, 7.409, 24.347], [-29.011, 4.655, 24.347], [-27.46, 7.409, 24.347], [-18.153, 3.559, 27.046], [-16.602, 6.312, 27.046], [-21.255, 3.559, 27.046], [-19.704, 6.312, 27.046], [-24.358, 3.559, 27.046], [-22.806, 6.312, 27.046], [-27.46, 3.559, 27.046], [-25.909, 6.312, 27.046], [-15.051, 3.559, 27.046], [-29.011, 6.312, 27.046]]}, "structure_relaxed_by_DFT": {"cell_angstrom": [[0.0, 5.508, 0.0], [-15.511, 0.0, 0.0], [0.0, 0.0, 32.546]], "elements": ["O", "O", "O", "O", "La", "La", "O", "O", "Ga", "Ga", "Ga", "Ga", "O", "O", "La", "La", "O", "O", "O", "O", "O", "O", "O", "O", "La", "La", "O", "O", "Ga", "Ga", "Ga", "Ga", "O", "O", "La", "La", "O", "O", "O", "O", "O", "O", "O", "O", "La", "La", "O", "O", "Ga", "Ga", "Ga", "Ga", "O", "O", "La", "La", "O", "O", "O", "O", "O", "O", "O", "O", "La", "La", "O", "O", "Ga", "Ga", "Ga", "Ga", "O", "O", "La", "La", "O", "O", "O", "O", "In", "In", "In", "In", "In", "In", "In", "In", "In", "In", "In", "In", "In", "In", "In", "In", "In", "In", "In", "In", "In", "In", "In", "In", "In", "In", "In", "In", "In", "In", "In", "In", "In", "In", "In", "In", "In", "In", "In", "In"], "positions_angstrom": [[-3.956, 1.738, 5.5], [-11.711, 1.738, 5.5], [-7.678, 1.739, 5.5], [-15.434, 1.739, 5.5], [-1.939, 2.637, 6.322], [-9.695, 2.637, 6.322], [-5.818, 5.125, 6.349], [-13.574, 5.125, 6.349], [-15.443, 0.156, 6.534], [-7.688, 0.156, 6.534], [-3.948, 0.156, 6.534], [-11.703, 0.156, 6.534], [-1.939, 0.157, 6.51], [-9.694, 0.157, 6.51], [-5.817, 2.717, 6.552], [-13.573, 2.717, 6.552], [-3.663, 3.988, 7.59], [-11.418, 3.988, 7.59], [-0.216, 3.988, 7.591], [-7.972, 3.988, 7.591], [-4.142, 1.181, 8.124], [-11.898, 1.181, 8.124], [-7.49, 1.181, 8.124], [-15.246, 1.181, 8.124], [-1.939, 5.438, 9.069], [-9.694, 5.438, 9.069], [-5.817, 3.125, 9.191], [-13.572, 3.125, 9.191], [-15.493, 2.772, 9.205], [-7.738, 2.772, 9.205], [-3.896, 2.772, 9.205], [-11.651, 2.772, 9.205], [-1.939, 2.422, 9.18], [-9.695, 2.422, 9.18], [-5.817, 0.006, 9.418], [-13.572, 0.006, 9.418], [-3.596, 4.251, 10.479], [-11.352, 4.251, 10.479], [-0.282, 4.251, 10.479], [-8.037, 4.251, 10.479], [-4.13, 1.528, 10.816], [-11.888, 1.53, 10.801], [-7.506, 1.528, 10.816], [-15.258, 1.529, 10.8], [-1.958, 2.764, 11.831], [-9.678, 2.764, 11.828], [-5.819, 5.152, 11.968], [-13.572, 5.173, 11.964], [-0.015, 0.009, 11.998], [-7.752, -0.004, 12.026], [-3.885, -0.005, 12.027], [-11.621, 0.009, 11.998], [-1.944, 0.355, 12.049], [-9.692, 0.357, 12.049], [-5.816, 2.701, 12.191], [-13.574, 2.707, 12.13], [-3.613, 3.934, 13.156], [-11.395, 3.956, 13.126], [-0.238, 3.955, 13.124], [-8.028, 3.936, 13.156], [-4.147, 1.179, 13.658], [-11.891, 1.189, 13.636], [-7.494, 1.179, 13.664], [-15.256, 1.189, 13.633], [-1.94, 5.482, 14.593], [-9.699, 5.481, 14.596], [-5.822, 3.072, 14.635], [-13.574, 2.974, 14.636], [-0.049, 2.848, 14.676], [-7.814, 2.821, 14.762], [-3.826, 2.815, 14.77], [-11.589, 2.848, 14.676], [-1.912, 2.366, 14.69], [-9.725, 2.364, 14.699], [-5.818, 5.431, 14.988], [-13.576, 5.413, 14.851], [-3.658, 4.407, 15.814], [-11.536, 4.392, 15.793], [-0.104, 4.394, 15.789], [-7.981, 4.402, 15.82], [-18.409, 4.353, 17.967], [-16.773, 7.068, 18.245], [-21.311, 4.413, 18.64], [-19.82, 7.181, 17.716], [-24.236, 4.339, 17.975], [-22.836, 7.164, 17.764], [-27.427, 4.268, 18.012], [-25.876, 7.053, 18.253], [-15.235, 4.277, 18.008], [-29.085, 7.05, 18.123], [-16.531, 4.405, 21.093], [-15.017, 7.146, 20.981], [-19.604, 4.43, 21.218], [-18.181, 7.182, 21.029], [-22.829, 4.421, 21.244], [-21.224, 7.185, 20.659], [-25.885, 4.392, 21.113], [-24.263, 7.169, 20.991], [-28.962, 4.381, 21.142], [-27.434, 7.138, 21.005], [-16.616, 4.596, 24.111], [-15.065, 7.35, 24.111], [-19.718, 4.596, 24.111], [-18.167, 7.35, 24.111], [-22.821, 4.596, 24.111], [-21.27, 7.35, 24.111], [-25.923, 4.596, 24.111], [-24.372, 7.35, 24.111], [-29.025, 4.596, 24.111], [-27.474, 7.35, 24.111], [-18.167, 3.5, 26.81], [-16.616, 6.253, 26.81], [-21.27, 3.5, 26.81], [-19.718, 6.253, 26.81], [-24.372, 3.5, 26.81], [-22.821, 6.253, 26.81], [-27.474, 3.5, 26.81], [-25.923, 6.253, 26.81], [-15.065, 3.5, 26.81], [-29.025, 6.253, 26.81]]}, "run_times": ["search of a film's placings with PET-MAD (120 atoms): 150 s on 16 vCPUs (AMD EPYC).", "r²SCAN+rVV10 relaxation of a slab, 5 runs (40 to 120 atoms): 37 to 492 s each on 16 vCPUs (AMD EPYC, Intel Xeon).", "r²SCAN+rVV10 levels of a slab (120 atoms): 209 s on 16 vCPUs (Intel Xeon)."]}